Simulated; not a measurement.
{"formula": "SrZn2(AsO4)2", "space_group": "P2_1/c", "property": "point defect", "of": {"defect": "Mo on As's site", "site": ["As", "4e", 0.4503, 0.7033, 0.062]}, "method": {"name": "r²SCAN supercell at one k-point, searched from several starting structures in PBEsol, corrected for its size, and set against HSE06's band edges", "program": "VASP 6.6.1, with our DFT code for the band edges and the permittivity, and pydefect 0.10.1 for the correction", "known_error": "Twenty donors' levels were 0.15 eV from measured ones on average, but the seven deeper than 0.1 eV were 0.4 off and the worst 1.4; formation energies were 0.5 eV off for Schottky and Frenkel pairs, nearly all in halides, and a like calculation of neutral oxygen vacancies was 0.8 eV off."}, "notes": ["Charges from +1 to −1 were calculated, in a supercell of 104 atoms whose images lie 12.4 Å apart. There, at one mean-value k-point, away from Γ, VASP relaxed twelve defect structures with PBEsol, and then, with r²SCAN, the best at each charge that the defect held. A relaxation stops, often at its first step in the second functional, once it is predicted to gain under 4 meV more in the first or 8 meV in the second, and that gain is counted. One that runs out of steps may have up to 50 meV left. The size correction (after Kumagai and Oba) uses a static permittivity of 7.1 to 7.6 by axis. Of two sites it is on the one that is lowest at a charge of +1, by 0.30 eV in PBEsol. Its other charges were started only there, and on another site its levels may differ.", "Only the nearest neighbours are listed, so longer bonds may be left out.", "The remaining notes are on the crystal's structure and ground state.", "The gap in r²SCAN is typically 20 to 30% too narrow, by our tests."], "caution": "Some of these results are doubtful; see the notes after them.", "values": {"stable_charges": null, "transition_levels": null, "formation_energy_with_fermi_level_at_valence_band_top_eV": null, "formation_energy_with_fermi_level_in_mid_gap_eV": null}, "structure": {"cell": {"a": 8.597, "b": 9.753, "c": 9.278, "beta": 92.06}, "sites": [["Sr", "4e", 0.2487, 0.0834, 0.1149], ["Zn", "4e", 0.0769, 0.6851, 0.0485], ["Zn", "4e", 0.4276, 0.0735, 0.7217], ["As", "4e", 0.0595, 0.0827, 0.7512], ["As", "4e", 0.4503, 0.7033, 0.062], ["O", "4e", 0.0195, 0.0647, 0.312], ["O", "4e", 0.0607, 0.6255, 0.6151], ["O", "4e", 0.0693, 0.2002, 0.6189], ["O", "4e", 0.2382, 0.0664, 0.8324], ["O", "4e", 0.2832, 0.6322, 0.0002], ["O", "4e", 0.4164, 0.2056, 0.5677], ["O", "4e", 0.4283, 0.6331, 0.6186], ["O", "4e", 0.4746, 0.1037, 0.3025]], "relaxed_in": "r²SCAN", "starting_structure": "a measured one from the Crystallography Open Database"}, "ground_state": {"method": "r²SCAN", "program": "our DFT code", "energy_above_hull_meV_per_atom": 0, "magnetic_order": "none"}, "notes_on_the_results": {"notes": ["The band edges are HSE06's, by our DFT code, 5.1 eV apart. Aligned by the mean electrostatic potential, HSE06's valence-band top lies 0.89 eV below r²SCAN's, and its conduction-band bottom 0.43 eV above r²SCAN's, whose gap is 3.75 eV with the supercell's settings. Unless it is said below, a deep level stays put while those edges move, so its depth changes by that edge's shift.", "The defect's levels aren't settled, since at a charge of −1 a run didn't finish or didn't settle.", "The study goes on without counting those runs of the defect, so none of the numbers below is settled. As the Fermi level rises through the gap, the defect's charge goes from +1 to 0. (+1/0) lies 4.22 eV above the valence-band top and 0.85 eV below the conduction-band bottom. A missing state could only deepen the donor level.", "At a charge of +1, it has 4 O at 1.76 to 1.79 Å, where As had 4 O at 1.69 Å. At a charge of 0, with one unpaired electron and 81% of the atoms' spin on one Mo, it has 4 O at 1.81 to 1.85 Å, where As had 4 O at 1.69 Å.", "Formation energy, not settled: 0.14 eV with the Fermi level in mid-gap (−2.40 eV at the valence-band top and 1.83 eV at the conduction-band bottom), under the conditions of growth that favour the defect most, with chemical potentials, counted from the elements at 0 K, of −3.96 eV for Mo and −1.02 eV for As, in equilibrium with solid Zn₃(AsO₄)₂ from the Materials Project, solid Zn₇O₂(AsO₆)(AsO₄) (structure by analogy), solid Zn₃As₂O₆ from the Materials Project and solid SrMoO₄ from the Materials Project. Where the energy is below zero, the defect would form until it had moved the Fermi level.", "At a charge of 0 the defect can capture a hole from the valence-band top, which frees 4.22 eV. Its luminescence isn't settled, since its levels aren't, so these numbers are only for information. The atoms then move, by 3.2 amu^½ Å in mass-weighted distance, and give 1.30 eV to phonons, so the emission peaks at 2.92 eV. Of that relaxation, 0.37 eV is the correction for the cell's size, mostly for the ions' polarisation beyond it. The motion and its forces are only those within the cell. By the forces that set off that motion, the phonons' mean energy is 78 meV, and so the Huang–Rhys factor is 17. That makes the band 0.75 eV wide at half its height in the cold, and 0.79 eV at 300 K. The two states' parabolas cross 1.6 eV up, which is the classical barrier to capture without light. Any error in HSE06's gap passes into these energies.", "At a charge of −1 at least one starting structure didn't settle, or rearranged the whole cell, and is left out. Where Mo has a partly filled d or f shell, its levels are less sure, since r²SCAN misplaces such a shell. At a charge of −1 the extra electrons spread widely from each of the search's usual starting structures that settled in PBEsol, whose conduction band lies too low. So four distorted starting structures were relaxed again at a k-point where that band lies 0.46 eV higher. The lowest structure that kept those electrons localised was relaxed in r²SCAN at the usual k-point, and kept them there too."]}, "run_times": {"this_property": ["Our DFT code, r²SCAN single point (52 atoms, 16 k-points): 14 s on 16 vCPUs (AMD EPYC).", "Our DFT code, HSE06 single point (52 atoms, 8 k-points): 3.6 min on 32 vCPUs (AMD EPYC).", "Our DFT code, r²SCAN single point with band energies (52 atoms, 36 k-points, bands at 4 k-points): 24 s on 16 vCPUs (AMD EPYC).", "Our DFT code, r²SCAN DFPT Γ-point phonons, permittivity and Born charges with their ground state (52 atoms, 16 k-points, further k-points of its own for the field's response): 5.8 min on 16 vCPUs (AMD EPYC).", "pydefect, finite-size charge corrections, 13 runs: 2 to 3 s each on 4 vCPUs, summing to 30 s.", "Its runs, timed or not, include those on the perfect crystal, and any on an element, but not those behind its hull of competing phases."]}}